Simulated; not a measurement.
{"formula": "LaNi2SnSb", "space_group": "P4/nmm", "property": "Bader charges", "method": {"name": "r²SCAN, with Bader's analysis of the density", "program": "our DFT code", "known_error": "In our tests on over 100 crystals, our DFT code's and VASP's mean charges of an element differed by 0.01 e in the median, and by about 0.3 e at most, in perchlorates, where our DFT code's match a calculation with all the electrons."}, "notes": ["Sites are numbered by element in the order of the structure's list, and are given only where an element's atoms differ by 0.05 e or more.", "A Bader charge is not an oxidation state: in a salt it's usually smaller, and in an alloy it also counts how the atoms share the space.", "Our own script averages the atoms' charges, and gives any maximum of the density on a bond between two like atoms of a non-metal or metalloid to those atoms.", "Electrons between the atoms, as in an electride, count as an atom's unless the density has a maximum there.", "The values leave out spin–orbit coupling."], "values": {"mean_charges_e": {"La": 1.53, "Ni": -0.48, "Sn": -0.07, "Sb": -0.49}, "charges_of_unlike_sites_e": {"Ni1": -0.33, "Ni2": -0.64}, "mean_basin_volumes_Å3": {"La": 22.1, "Ni": 15.8, "Sn": 22.2, "Sb": 24.6}}, "structure": {"origin_choice": 2, "cell": {"a": 4.42, "c": 10.278}, "sites": [["La", "2c", 0.25, 0.25, 0.2397], ["Ni", "2a", 0.75, 0.25, 0], ["Ni", "2c", 0.25, 0.25, 0.6293], ["Sn", "2b", 0.75, 0.25, 0.5], ["Sb", "2c", 0.25, 0.25, 0.8742]], "relaxed_in": "r²SCAN", "starting_structure": "a calculated one from the Open Quantum Materials Database"}, "ground_state": {"method": "r²SCAN", "program": "our DFT code", "energy_above_hull_meV_per_atom": 8, "magnetic_order": "none"}, "run_times": {"this_property": ["Our DFT code, r²SCAN single point with Bader charges (10 atoms, 432 k-points): 38 s on 4 vCPUs (AMD EPYC)."]}}